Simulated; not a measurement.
{"formula": "Lu3Rh9Sn3Si2", "space_group": "P-62m", "property": "electric field gradients and quadrupole couplings", "method": {"name": "r²SCAN", "program": "dft", "known_error": "In our tests on 74 crystals, 83 quadrupole couplings of various elements lay typically 10% from the measured ones, and within 25% four times in five, though small ones can be far off."}, "notes": ["The gradients are for atoms at rest. Vzz is the tensor's principal value of largest size. A coupling is the size of eQVzz/h, for the isotope's tabulated quadrupole moment Q (Stone, IAEA, INDC(NDS)-0833, 2021). A site's number counts its element's sites in the structure's order.", "Spin–orbit coupling is left out, which can move the gradients at and beside Lu and Sn. In our tests it moved some heavy elements' by next to nothing, and Bi's in Bi₂Se₃ by over half."], "caution": "Some of these results are doubtful; see the notes after them.", "values": {"sites": {"Lu": {"Vzz_1e21_V_per_m2": -2.23, "asymmetry": 0.99, "isotope": "175Lu", "quadrupole_coupling_size_MHz": 188, "highest_NQR_line_MHz": 36.1}, "Rh1": {"Vzz_1e21_V_per_m2": 3.63, "asymmetry": 0.37}, "Rh2": {"Vzz_1e21_V_per_m2": 4.87, "asymmetry": 0.51}, "Sn": {"Vzz_1e21_V_per_m2": 3.26, "asymmetry": 0.93}, "Si": {"Vzz_1e21_V_per_m2": -2.28, "asymmetry": 0.0}}}, "structure": {"cell": {"a": 9.672, "c": 3.466}, "sites": [["Lu", "3f", 0.4006, 0, 0], ["Rh", "3g", 0.1668, 0, 0.5], ["Rh", "6k", 0.1838, 0.7011, 0.5], ["Sn", "3f", 0.7606, 0, 0], ["Si", "2c", "1/3", "2/3", 0]], "relaxed_in": "r²SCAN", "starting_structure": "a calculated one from the Open Quantum Materials Database"}, "ground_state": {"method": "r²SCAN", "program": "dft", "energy_above_hull_meV_per_atom": 0, "magnetic_order": "none"}, "notes_on_the_results": {"notes": ["At Rh1, Rh2, Sn and Si, a coarser mesh of k-points may change the gradient by up to a quarter, or by 0.04 × 10²¹ V/m² where it is small.", "Where the asymmetry is near 1, Vzz's sign and axis say little."]}, "run_times": {"this_property": ["r²SCAN single point with electric field gradients (17 atoms, 882 k-points): 43 s on 16 vCPUs (AMD EPYC).", "r²SCAN single point with electric field gradients (17 atoms, 350 k-points): 2.2 min on 4 vCPUs (AMD EPYC).", "Together these used 20 vCPU-minutes."]}}